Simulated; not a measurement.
{"formula": "Ca3Mg2Ga", "space_group": "Cmmm", "property": "orbital make-up of the electronic states", "method": {"name": "r²SCAN, with Löwdin's projections of the states", "program": "our DFT code", "known_error": "In our tests on 61 crystals, our DFT code and VASP agreed within 0.05 eV on a centre and 1 point on a share nine times in ten, but another choice of orbitals often changes a share by 10 to 60% of itself, and typically moves a centre by 0.1 eV, or by 0.3 for an early metal's d and 0.7 for a metal's p."}, "notes": ["Our DFT code projects the states on free atoms' orbitals, made orthogonal by Löwdin's method, and our own script averages over energy, so counts and shares are approximate.", "A shell's centre is the mean energy of the middle 80% of its filled states, over all its element's atoms, and its marks are the means around their 10% and 90% points. Its count includes its share of the bonds, so a formally empty shell has one too.", "Energies are from the Fermi level, and states are counted down to −17 eV. A shell may have gaps between its marks, so its centre is a mean and needn't be a level. Weight in a distant band can pull a mark far out, and the centre too.", "Densities of states are of both spins, and are converged to about 5%, except beside narrow peaks and in dips. Those at the Fermi level are averaged over about 0.1 eV, so beside a steep edge they take in its tail.", "The rest of the states lies in shells that aren't named, such as most elements' outer s, or in no orbital, as between the atoms. Most metals' empty p shells aren't projected on, so their neighbours' counts and shares take in part of that weight.", "The empty d shell of Ca is projected on for the shares, and not for the counts.", "The d shell of Ca is wide enough to take in part of the neighbours' states, so its weight at the Fermi level can be too high."], "structure": {"cell": {"a": 5.363, "b": 16.226, "c": 7.861}, "sites": [["Ca", "4k", 0, 0, 0.2624], ["Ca", "8n", 0, 0.3267, 0.2751], ["Mg", "2b", 0.5, 0, 0], ["Mg", "2c", 0.5, 0, 0.5], ["Mg", "4i", 0, 0.1656, 0], ["Ga", "4j", 0, 0.1552, 0.5]], "relaxed_in": "r²SCAN", "starting_structure": "a calculated one from the Alexandria database"}, "values": {"filled_shells": {"Ga 4s": {"electrons_per_atom": 1.7, "centre_eV": -5.71, "lower_mark_eV": -6.6, "upper_mark_eV": -2.8}, "Ga 4p": {"electrons_per_atom": 3.5, "centre_eV": -1.24, "lower_mark_eV": -2.9, "upper_mark_eV": -0.3}}, "states_at_the_fermi_level_per_eV_per_atom": 0.61, "mean_states_per_eV_per_atom_in_ranges_from_the_fermi_level": {"−1.5 to 0 eV": 0.63, "−0.3 to 0 eV": 0.67, "0 to 0.3 eV": 0.59, "0 to 1.5 eV": 0.53}, "shares_at_the_fermi_level_percent": {"Ca 3d": 47, "Ga 4p": 20, "Ga 4s": 1, "the rest": 32}, "states_at_the_fermi_level_per_eV_per_atom_of_its_element": {"Ca 3d": 0.57, "Ga 4s": 0.026, "Ga 4p": 0.73}}, "ground_state": {"method": "r²SCAN", "program": "our DFT code", "energy_above_hull_meV_per_atom": 49, "magnetic_order": "none"}, "notes_on_the_results": {"notes": ["Within 1.5 eV of the Fermi level the density of states, per eV and atom and averaged over about 0.1 eV, is highest (0.80) at −0.50 eV. Within 1.5 eV of the Fermi level it is lowest (0.42) at +0.80 eV."]}, "run_times": {"this_property": ["Our DFT code, r²SCAN single point with density of states, 2 runs (12 atoms, 245 k-points, 1,521-point k-mesh for the density of states): 37 to 38 s each on 16 vCPUs (AMD EPYC).", "Of these, the runs added for the analysis of the shells (methods run: r²SCAN) used 10 vCPU-minutes.", "Of these, the runs added for the analysis of the Fermi level (methods run: r²SCAN) used 9.9 vCPU-minutes.", "A calculation may also rest on runs that weren't added for it."]}}